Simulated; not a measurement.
{"formula": "Ni2Pt", "space_group": "Pnma", "property": "Bader charges", "method": {"name": "r²SCAN, with Bader's analysis of the density", "program": "our DFT code", "known_error": "In our tests on over 100 crystals, our DFT code's and VASP's mean charges of an element differed by 0.01 e in the median, and by about 0.3 e at most, in perchlorates, where our DFT code's match a calculation with all the electrons."}, "notes": ["A Bader charge is not an oxidation state: in a salt it's usually smaller, and in an alloy it also counts how the atoms share the space.", "Our own script averages the atoms' charges, and gives any maximum of the density on a bond between two like atoms of a non-metal or metalloid to those atoms.", "Electrons between the atoms, as in an electride, count as an atom's unless the density has a maximum there.", "The values leave out spin–orbit coupling.", "The remaining notes are on the crystal's structure and ground state.", "r²SCAN can give a metal moments that are too large, or that the real one lacks, and can choose the wrong order."], "structure": {"cell": {"a": 5.169, "b": 3.699, "c": 7.735}, "sites": [["Ni", "4c", 0.1139, 0.25, 0.2473], ["Ni", "4c", 0.1267, 0.25, 0.9173], ["Pt", "4c", 0.1376, 0.25, 0.5893]], "relaxed_in": "r²SCAN", "starting_structure": "a calculated one from the Alexandria database"}, "values": {"mean_charges_e": {"Ni": 0.29, "Pt": -0.57}, "mean_basin_volumes_Å3": {"Ni": 10.2, "Pt": 16.5}}, "ground_state": {"method": "r²SCAN", "program": "our DFT code", "energy_above_hull_meV_per_atom": 6, "magnetic_order": "ferromagnetic"}, "run_times": {"this_property": ["Our DFT code, r²SCAN single point with Bader charges (12 atoms, 600 k-points, spin-polarised): 75 s on 16 vCPUs (AMD EPYC)."]}}